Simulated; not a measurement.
{"formula": "Mo3Mn", "space_group": "Pm-3n", "property": "magnetic ordering temperature, exchange couplings and magnons", "method": {"name": "r²SCAN linear response, with a classical Monte Carlo", "program": "The DFT code and UppASD 6.0.2"}, "notes": ["The spins are turned slightly, with all the electrons free to relax, and the energy is mapped on E = −Σ J e·e over pairs of unit vectors, so a positive J favours parallel spins.", "The response is on a k-mesh of 343 points, with 172 empty bands and a smearing of 0.1 eV.", "The model leaves out anisotropy, which can hold a collinear order against a small gain.", "The Curie–Weiss temperature is much rougher than an ordering temperature, and can have the wrong sign where couplings compete.", "A coupling's neighbours are the number of such pairs that an atom of its first site has, on average.", "The remaining notes are on the crystal's structure and ground state.", "r²SCAN can give a metal moments that are too large, or that the real one lacks, and can choose the wrong order."], "caution": "Some of these results are doubtful; see the notes after them.", "structure": {"cell": {"a": 4.932}, "sites": [["Mo", "6c", 0.25, 0, 0.5], ["Mn", "2a", 0, 0, 0]], "relaxed_in": "r²SCAN", "starting_structure": "a calculated one from the Alexandria database"}, "values": {"neel_temperature_K": null, "mean_field_temperature_K": null, "curie_weiss_temperature_K": -739, "model_keeps_the_order": false, "magnon_bandwidth_meV": null, "mean_spins_with_what_they_induce_μB": {"Mn": 2.84}, "chief_couplings": [{"pair": "Mn–Mn", "distance_Å": 4.27, "neighbours": 8, "spins": "half opposed", "J_meV": -8.2}, {"pair": "Mn–Mn", "distance_Å": 4.93, "neighbours": 6, "spins": "opposed", "J_meV": -17.8}, {"pair": "Mn–Mn", "distance_Å": 8.18, "neighbours": 12, "spins": "parallel", "J_meV": -1.2}, {"pair": "Mn–Mn", "distance_Å": 8.18, "neighbours": 12, "spins": "opposed", "J_meV": 0.6}, {"pair": "Mn–Mn", "distance_Å": 8.54, "neighbours": 8, "spins": "opposed", "J_meV": 0.6}, {"pair": "Mn–Mn", "distance_Å": 9.86, "neighbours": 6, "spins": "parallel", "J_meV": -1.4}, {"pair": "Mn–Mn", "distance_Å": 10.75, "neighbours": 12, "spins": "parallel", "J_meV": -1.4}, {"pair": "Mn–Mn", "distance_Å": 10.75, "neighbours": 12, "spins": "opposed", "J_meV": -0.3}]}, "ground_state": {"method": "r²SCAN", "program": "dft", "energy_above_hull_meV_per_atom": 64, "magnetic_order": "antiferromagnetic"}, "notes_on_the_results": {"notes": ["In this calculation it is a metal.", "All of one atom's couplings add up to: Mn +84.2 meV. In such a sum each counts as positive where it favours this order. The model fades them out between 7 and 14 Å, and each sum is of the faded ones, though the chief couplings are given whole. Pairs that the crystal's symmetry relates have different couplings in this order, which no Heisenberg model on a rigid lattice would give. The couplings are therefore averaged, and then add up to: Mn +102 meV. In the model, parallel spins lie 147 meV per spin above this order, with the structure held.", "In the model this order is stable against every small turn, so no spiral, canting or other order lies lower. That is for the averaged couplings. With those that were calculated, a small turn lowers this order's energy markedly, so a canted state or another order may lie lower.", "In a classical Monte Carlo (UppASD) it orders at 275 K, against 395 K in mean field. Couplings that oppose this order cancel 33% of those that favour it. The Monte Carlo's figure is sensitive to errors in that share.", "Magnons, by UppASD's linear spin-wave theory without anisotropy: their band is 79 meV wide, and the lowest branch's long waves travel at up to 24 km/s. Another branch, with little or no gap, reaches 36 km/s, by the same theory in our own scripts. The second is taken as the magnons' speed. The higher magnons would be broadened by the electrons' spin flips.", "Since the couplings that were calculated leave this order far from stable, neither its ordering temperatures nor its magnons count as values."]}, "run_times": {"this_property": ["r²SCAN single point (16 atoms, 4×4×4 k-mesh, spin-polarised, light settings): 16 s on 4 vCPUs (Intel Xeon).", "r²SCAN single point with exchange couplings (16 atoms, 7×7×7 k-mesh, spin-polarised): 6.4 min on 16 vCPUs (AMD EPYC).", "UppASD, classical Heisenberg Monte Carlo temperature scan with the model's ground state and spin waves (4 spins and 360 couplings per cell, supercells of some thousands of spins): 35 s on 16 vCPUs (AMD EPYC).", "Together these used 1.9 vCPU-hours."]}}